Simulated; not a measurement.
{"formula": "Fe2IrSi", "space_group": "Immm", "property": "optical response and colour of a metal", "method": {"name": "r²SCAN", "program": "dft", "known_error": "In our tests on 21 metals, its reflectance near 633 nm missed the measured one by 4 percentage points in the median, but by 19 to 28 in copper, TiN and AuAl₂, and in an earlier test by 38 in VN."}, "notes": ["The spectrum is that of independent particles, without local fields or spin–orbit coupling. The free electrons' damping isn't calculated, but taken as 0.1 eV. The transitions between bands are smeared by 0.1 eV, and their lifetimes, which would smooth peaks and dips, are left out.", "A reflectance is a flat surface's at normal incidence, and the colour is that of its mirror reflection in daylight. They and ε are means over polarisations. The film is free-standing and has that mean ε, and the sunlight is AM1.5G. The sphere is far smaller than the wavelength, and a value for a range is a mean over photon energy.", "These are the figures of the magnetic order that is given, and can change much with that order. The plasma energy and colour can be far off if the moments are false.", "The lowest plasmon is taken as the first energy at which ε₁ rises through zero with an ε₂ under 2, or under 5 if that zero is sharp. The strongest peak of energy loss can lie far higher. Over 8 eV ε₁ often grazes zero, so the plasmon can be many eV wide, and another zero could have counted. Its energy hasn't been tested against measurement.", "The remaining notes are on the crystal's structure and ground state.", "r²SCAN puts the magnetic metals Cr, Fe and Co too low in energy beside many of their compounds, so one that has been made can seem unstable, most of all where that element is among its competing phases.", "r²SCAN can give a metal moments that are too large, or that the real one lacks, and can choose the wrong order."], "values": {"unscreened_plasma_energy_of_free_electrons_eV": 5.46, "least_unscreened_plasma_energy_over_polarisations_eV": 4.3, "polarisation_of_plasmon_and_onset": "along b", "lowest_plasmon_eV": 21.21, "interband_onset_eV": null, "reflectance_percent": {"450 nm": 49, "550 nm": 50, "633 nm": 53, "650 nm": 53}, "permittivity_at_633_nm": {"ε1": 1.3, "ε2": 19}, "interband_ε2": {"0.5 eV": 21, "0.75 eV": 17, "1 eV": 16, "1.25 eV": 22, "1.5 eV": 26, "2 eV": 18, "3 eV": 15, "5 eV": 8.7}, "colour_CIELAB": {"L*": 76, "a*": 1, "b*": 2, "C*": 2}, "sunlight_absorbed_by_an_opaque_piece_percent": 44, "daylight_through_a_10_nm_film_percent": 25, "width_of_hyperbolic_range_eV": 0.0, "absorption_of_a_small_sphere_in_water_um2_per_um3": {"400 to 700 nm": 14, "700 to 1350 nm": 5.4}, "mean_interband_ε2_from_800_to_2500_nm": 20}, "structure": {"cell": {"a": 2.833, "b": 4.064, "c": 8.579}, "sites": [["Fe", "4i", 0, 0, 0.2595], ["Ir", "2b", 0, 0.5, 0.5], ["Si", "2d", 0.5, 0, 0.5]], "relaxed_in": "r²SCAN", "starting_structure": "a calculated one from the Alexandria database"}, "ground_state": {"method": "r²SCAN", "program": "dft", "energy_above_hull_meV_per_atom": 94, "magnetic_order": "ferromagnetic"}, "notes_on_the_results": {"notes": ["The free electrons' plasma energy is 5.46 eV (5.4 along a, 6.5 along b and 4.3 along c). The plasmon is given for light polarised along b, where the crystal conducts best. That polarisation's ε₁ first rises through zero at 2.20 eV, but with an ε₂ of 16 that is too damped to count as a plasmon. The lowest zero that is sharp, or has little loss, is the plasmon at 21.21 eV.", "Up to 8 eV, the mean ε₂ of the transitions between bands has local peaks of 26 at 1.5 eV and 9.3 at 6.6 eV. For light polarised along b, the ε₂ of the transitions between bands is already over 1 at 0.3 eV, the lowest energy that is looked at, so no onset is given. A clear window, in which it stays under 1 just above the plasmon, is looked for only where the plasmon lies under 5 eV.", "At 633 nm, by axis, ε is 0.17 + 23i along a, −3.7 + 17i along b and 7.5 + 17i along c. Depending on the polarisation, it reflects 56% along a, 56% along b and 46% along c, a contrast of 10 points.", "The absorption of a small sphere of it in water has no strong, clear peak between 0.5 and 5 eV, but rises to 51 μm² per μm³ by 5 eV. The sphere's plasmon needs ε₁ near −3.5 and a small ε₂.", "From 0.86 eV to 3.62 eV, ε₁ is negative for one polarisation and positive for another, and that is the widest of several such stretches. But to count as hyperbolic it has to be larger in size than ε₂ in both, and no such range is 0.05 eV wide. Within that stretch it comes nearest at 1.09 eV, where ε is 2.0 + 21i along a, −9.9 + 21i along b and 7.7 + 17i along c.", "The remaining notes are on the crystal's structure and ground state.", "The crystal lies 94 meV per atom above another structure of this formula, one from our own calculations in space group P4/nmm."]}, "run_times": {"this_property": ["r²SCAN single point with independent-particle optics (4 atoms, 4,320 k-points, 2,160-point k-mesh for the optics, 62 bands, k·p interpolation between the k-points, spin-polarised): 51 s on 16 vCPUs (Intel Xeon)."]}}